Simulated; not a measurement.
{"formula": "Cu2HfSe3", "space_group": "C2/m", "property": "Seebeck coefficient against doping and temperature", "of": {"carriers": "holes"}, "method": {"name": "Boltzmann equation at a constant relaxation time, on r²SCAN's bands with spin–orbit coupling", "program": "The DFT code and BoltzTraP2 26.3.1", "known_error": "In our tests on 18 doped crystals with gaps under 1 eV in r²SCAN, it missed 76 measured coefficients by 24 μV/K in the median, and nine in ten by under 100. Our checks add no k-points between the lines that a note describes, so a value can occasionally be off by several times what they show, above all where many bands cross near an edge, as in a supercell."}, "notes": ["The undoped values hang on the gap, and the coefficient above all on the assumption that electrons and holes have the same relaxation time. At 300 K they hold only for a perfect crystal, since a real one's defects can outnumber so few carriers.", "Each mass is that of one parabolic band with as many holes and the same conductivity or Seebeck coefficient. Those are of the holes alone, and count the undoped crystal's own among them.", "The values without an axis are for grains of all orientations side by side. In so low a symmetry the axes are the conductivity's principal ones, which are found anew at each doping and temperature.", "While one sign of carrier conducts, the coefficient depends on how the relaxation time changes with energy, and not on its length. The second set of values has scattering in proportion to the density of states, which in doped crystals missed measurements by more, nearly always falling short, and sometimes had the wrong sign.", "Doping only moves the Fermi level in the static crystal's bands, which is crude at 10²¹ per cm³. Phonon drag and polarons are left out, and whether the crystal can be so doped or so heated isn't calculated.", "The remaining notes are on the crystal's structure and ground state.", "r²SCAN puts Cu's and Ag's filled d levels too high, so such a compound's gap is typically 0.6 to 1.1 eV too narrow, and can close."], "caution": "Some of these results are doubtful; see the notes after them.", "values": {"net_doping_per_cm3": [1e+18, 1e+19, 1e+20, 1e+21], "seebeck_coefficient_microvolt_per_K": {"300 K": [535, 342, 175, 71], "600 K": [625, 470, 280, 124], "900 K": [-60, 402, 338, 162]}, "seebeck_coefficient_with_scattering_by_density_of_states_microvolt_per_K": {"300 K": [424, 230, 72, 38], "600 K": [494, 362, 179, 73], "900 K": [-266, 210, 249, 106]}, "seebeck_coefficient_by_axis_microvolt_per_K": {"best conducting": {"300 K": [541, 347, 175, 61], "600 K": [624, 463, 272, 113], "900 K": [-51, 399, 328, 152]}, "second": {"300 K": [518, 326, 166, 98], "600 K": [620, 482, 297, 146], "900 K": [-172, 373, 358, 180]}, "third": {"300 K": [499, 310, 188, 124], "600 K": [655, 530, 346, 173], "900 K": [104, 476, 395, 205]}}, "conductivity_over_relaxation_time_1e18_per_ohm_m_s": {"300 K": [0.033, 0.33, 2.8, 17], "600 K": [0.023, 0.22, 2.1, 16], "900 K": [0.13, 0.21, 1.8, 15]}, "conductivity_over_relaxation_time_by_axis_1e18_per_ohm_m_s": {"best conducting": {"300 K": [0.082, 0.81, 7.0, 40], "600 K": [0.056, 0.53, 5.1, 37], "900 K": [0.3, 0.5, 4.1, 34]}, "second": {"300 K": [0.012, 0.12, 0.93, 7.0], "600 K": [0.0083, 0.078, 0.74, 6.9], "900 K": [0.067, 0.086, 0.69, 6.7]}, "third": {"300 K": [0.0059, 0.055, 0.37, 4.0], "600 K": [0.0048, 0.045, 0.44, 4.7], "900 K": [0.03, 0.057, 0.49, 5.2]}}, "undoped_seebeck_coefficient_microvolt_per_K": {"300 K": -55, "600 K": -173, "900 K": -152}, "undoped_seebeck_coefficient_with_scattering_by_density_of_states_microvolt_per_K": {"300 K": -134, "600 K": -357, "900 K": -319}, "undoped_seebeck_coefficient_by_axis_microvolt_per_K": {"best conducting": {"300 K": 72, "600 K": -128, "900 K": -145}, "second": {"300 K": -560, "600 K": -392, "900 K": -250}, "third": {"300 K": -187, "600 K": -105, "900 K": 7}}, "undoped_conductivity_over_relaxation_time_1e18_per_ohm_m_s": {"300 K": 2.5e-06, "600 K": 0.0075, "900 K": 0.14}, "undoped_conductivity_over_relaxation_time_by_axis_1e18_per_ohm_m_s": {"best conducting": {"300 K": 5.7e-06, "600 K": 0.017, "900 K": 0.31}, "second": {"300 K": 1.3e-06, "600 K": 0.0039, "900 K": 0.073}, "third": {"300 K": 6.6e-07, "600 K": 0.0017, "900 K": 0.03}}, "undoped_carriers_of_each_sign_per_cm3": {"300 K": 36000000000000.0, "600 K": 1.3e+17, "900 K": 2.6e+18}, "fermi_level_below_the_valence_band_top_eV": {"300 K": [-0.09, -0.03, 0.04, 0.16], "600 K": [-0.26, -0.14, -0.02, 0.15], "900 K": [-0.37, -0.28, -0.1, 0.12]}, "conductivity_mass_in_electron_masses": {"300 K": [0.84, 0.86, 1.0, 1.7], "600 K": [1.3, 1.3, 1.4, 1.7], "900 K": [1.6, 1.6, 1.6, 1.8]}, "seebeck_mass_in_electron_masses": {"300 K": [1.4, 1.4, 1.7, 2.5], "600 K": [1.9, 1.9, 2.0, 2.3], "900 K": [2.1, 2.1, 2.2, 2.3]}, "highest_power_factor_over_relaxation_time_1e10_W_per_m_K2_s": {"300 K": 9.1, "600 K": 25, "900 K": 40}, "doping_at_that_power_factor_per_cm3": {"300 K": 2e+20, "600 K": 8e+20, "900 K": 1e+21}, "seebeck_coefficient_at_that_power_factor_microvolt_per_K": {"300 K": 129, "600 K": 139, "900 K": 162}, "gap_of_these_bands_eV": 0.7}, "structure": {"cell": {"a": 19.151, "b": 3.855, "c": 6.842, "beta": 96.83}, "sites": [["Cu", "4i", 0.045, 0, 0.1596], ["Cu", "4i", 0.2906, 0, 0.5587], ["Hf", "4i", 0.3524, 0, 0.9525], ["Se", "4i", 0.0848, 0, 0.8328], ["Se", "4i", 0.2459, 0, 0.2153], ["Se", "4i", 0.4161, 0, 0.6451]], "relaxed_in": "r²SCAN", "starting_structure": "a calculated one, made by putting other elements into a structure from the Materials Project or the Crystallography Open Database and relaxing it with the learned potential PET-OMat"}, "ground_state": {"method": "r²SCAN", "program": "dft", "energy_above_hull_meV_per_atom": 0, "magnetic_order": "none"}, "notes_on_the_results": {"notes": ["The undoped crystal's own electrons and holes change the coefficient by 10 μV/K or more up to 10¹⁸ per cm³ at 600 K and up to 10¹⁹ at 900 K, and the second set's often at heavier doping and lower temperature too. Those values, of which some even have their sign reversed, hang on the gap, and on giving electrons and holes the same relaxation time. r²SCAN usually makes a gap too narrow.", "The bands have a gap of 0.70 eV, against a gap of 0.74 eV without spin–orbit coupling.", "Within 0.3 eV of their top, the valence bands have maxima at Γ (one valley), at a point near k = (0.15, 0, 0.25) (2 valleys, 0.14 eV lower), at a point near k = (0.56, 0, −0.12) (2 valleys, 0.14 eV lower) and at Γ (one valley, 0.25 eV lower). Here k is in the reciprocal axes of the conventional cell. Valleys with a barrier of under 15 meV between them count as one. Where two bands cross, the interpolation can make the crossing look like a valley.", "The sums count the calculated bands' states within 1.2 eV of the band edges, with BoltzTraP2's limit on the Fermi function's argument (fd._FD_XMAX) set to 60. For the second set, our script finds the mean squared velocity at each energy in bins of 0.005 meV, on up to eight randomly shifted k-meshes.", "BoltzTraP2 interpolated the bands from 1,067 k-points that symmetry leaves distinct, and misses further points near the edges by about 1 meV. The crystal's lattice planes lie up to 9.5 Å apart, so each k-point near a band edge was put on a line of 16 across the zone, at right angles to those planes. As a check, the sums were repeated with lines of half as many, and with a Fourier series that is smoother from one line to the next, each time with other random shifts. That changes the given tables of Seebeck coefficients and conductivities by 2% or less, with a coefficient's size taken as at least 86 μV/K and at most 500.", "The highest power factor is sought among the dopings of 10¹⁷ to 10²¹ per cm³ that give the coefficient the carriers' own sign, and leave the Fermi level within 0.5 eV of the gap. At 900 K it is still rising at one of those limits."]}, "run_times": {"this_property": ["r²SCAN+SOC single point with band energies, 3 runs (12 atoms, 100 k-points): from 26 s (bands at 51 k-points) to 72 s (bands at 110 k-points) on 16 vCPUs, summing to 2.6 min.", "r²SCAN+SOC single point with band energies, 5 runs (12 atoms, 100 k-points, bands at 158 k-points): 64 s to 7.0 min each on 16 vCPUs (Intel Xeon), summing to 13 min.", "BoltzTraP2, band interpolation and Boltzmann transport, 3 runs (12 atoms, 10 bands): from 14 s (543 irreducible k-points) to 23 s (1,067 irreducible k-points) on 4 vCPUs (AMD EPYC), summing to 56 s.", "BoltzTraP2, band interpolation and search for valleys (12 atoms, 10 bands, 283 irreducible k-points): 4 s on 4 vCPUs (AMD EPYC).", "Together these used 4.3 vCPU-hours."]}}